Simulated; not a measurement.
{"formula": "MnRuRh6", "space_group": "P4/mmm", "property": "altermagnetism and spin splitting", "method": {"name": "r²SCAN", "program": "dft", "known_error": "Its classing of a given order agreed with a second analysis for all 137 antiferromagnets in our tests, so it is as sure as the calculated order and structure."}, "notes": ["The remaining notes are on the crystal's structure and ground state.", "r²SCAN can give a metal moments that are too large, or that the real one lacks, and can choose the wrong order."], "values": {"is_altermagnet": false, "largest_spin_moment_within_a_sphere_μB": 3.82}, "structure": {"cell": {"a": 5.374, "c": 3.797}, "sites": [["Mn", "1a", 0, 0, 0], ["Ru", "1c", 0.5, 0.5, 0], ["Rh", "2f", 0, 0.5, 0], ["Rh", "4k", 0.2532, 0.2532, 0.5]], "relaxed_in": "r²SCAN", "starting_structure": "a calculated one from the Alexandria database"}, "ground_state": {"method": "r²SCAN", "program": "dft", "energy_above_hull_meV_per_atom": 13, "magnetic_order": "antiferromagnetic"}, "notes_on_the_results": {"notes": ["In the calculated order, spins are parallel out to 3.80 Å, and opposed in half of the Mn–Mn pairs at 5.37 Å and in half at 6.58 Å. The real crystal's pattern can be another.", "It isn't an altermagnet, since a translation takes one spin's atoms to the other's, which makes the two spins' bands the same at every k-point. None of the orders that were searched is one."]}}